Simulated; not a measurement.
{"formula": "KGdSiS4", "space_group": "P2_1", "property": "Bader charges", "method": {"name": "r²SCAN+rVV10, with Bader's analysis of the density", "program": "our DFT code", "known_error": "In our tests on over 100 crystals, our DFT code's and VASP's mean charges of an element differed by 0.01 e in the median, and by about 0.3 e at most, in perchlorates, where our DFT code's match a calculation with all the electrons."}, "notes": ["A Bader charge is not an oxidation state: in a salt it's usually smaller, and in an alloy it also counts how the atoms share the space.", "Our own script averages the atoms' charges, and gives any maximum of the density on a bond between two like atoms of a non-metal or metalloid to those atoms.", "The remaining notes are on the crystal's structure and ground state.", "The gap in r²SCAN+rVV10 is typically 20 to 30% too narrow, by our tests.", "r²SCAN+rVV10 can choose the wrong magnetic order, or give one to a crystal that really has none."], "caution": "The crystal's structure or ground state is in some doubt; see the notes after the results.", "structure": {"cell": {"a": 6.402, "b": 6.585, "c": 8.503, "beta": 107.82}, "sites": [["K", "2a", 0.2299, 0, 0.4348], ["Gd", "2a", 0.2703, 0.9824, 0.949], ["Si", "2a", 0.2821, 0.5166, 0.1803], ["S", "2a", 0.0864, 0.5159, 0.3377], ["S", "2a", 0.0847, 0.5641, 0.932], ["S", "2a", 0.48, 0.2513, 0.2099], ["S", "2a", 0.4791, 0.2516, 0.773]], "relaxed_in": "r²SCAN+rVV10", "starting_structure": "a calculated one from the Open Quantum Materials Database"}, "values": {"mean_charges_e": {"K": 0.85, "Gd": 1.96, "Si": 2.71, "S": -1.38}, "mean_basin_volumes_Å3": {"K": 21.4, "Gd": 16.7, "Si": 5.3, "S": 31.8}}, "ground_state": {"method": "r²SCAN+rVV10", "program": "our DFT code", "energy_above_hull_meV_per_atom": 0, "magnetic_order": "antiferromagnetic", "kind_of_order_is_decided_in_this_method": false}, "notes_on_the_results": {"notes": ["The remaining notes are on the crystal's structure and ground state.", "The magnetic order is undecided, since the lowest states are too close to rank with confidence."]}, "run_times": {"this_property": ["Our DFT code, r²SCAN+rVV10 single point with Bader charges (14 atoms, 120 k-points, spin-polarised): 2.8 min on 16 vCPUs (Intel Xeon)."]}}